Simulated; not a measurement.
{"formula": "As2Se3", "space_group": "P-31c", "property": "plasma frequency and Fermi velocity", "method": {"name": "r²SCAN+rVV10", "program": "The DFT code and BoltzTraP2 26.3.1", "known_error": "In our tests on 28 metals, its plasma frequencies missed the measured ones by 13% in the median and were mostly too high, most of all in the magnets Fe and FeSn, at 1.7 and 2.6 times the measured."}, "notes": ["BoltzTraP2 interpolated the bands from 1030 irreducible k-points. The sums over the Fermi surface are at 300 K, without spin–orbit coupling. The plasma frequency is Drude's, unscreened. All electrons are taken to have one mean free path λ, which isn't calculated. Correlations that make electrons heavier are left out."], "caution": "Some of these results are doubtful; see the notes after them.", "values": {"plasma_frequency_eV": 0.78, "rms_fermi_velocity_1e5_m_per_s": 4.74, "resistivity_times_mean_free_path_1e-16_ohm_m2": 398, "lowest_plasma_frequency_eV": 0.75, "highest_plasma_frequency_eV": 0.79, "resistivity_times_mean_free_path_along_best_axis_1e-16_ohm_m2": 387, "resistivity_times_mean_free_path_along_worst_axis_1e-16_ohm_m2": 421}, "structure": {"cell": {"a": 6.544, "c": 13.084}, "sites": [["As", "2b", 0, 0, 0], ["As", "2c", "1/3", "2/3", 0.25], ["As", "4f", "1/3", "2/3", 0.4983], ["Se", "12i", 0.0201, 0.341, 0.1216]], "relaxed_in": "r²SCAN+rVV10", "starting_structure": "a calculated one from the Open Quantum Materials Database"}, "ground_state": {"method": "r²SCAN+rVV10", "program": "dft", "energy_above_hull_meV_per_atom": 120, "magnetic_order": "none"}, "notes_on_the_results": {"notes": ["The plasma frequency is 0.79 eV in the ab plane and 0.75 along c, with a root mean square of 0.78. On their own k-mesh, these sums have 0.025 states per eV and atom at the Fermi level.", "The resistivity times λ is 387 × 10⁻¹⁶ Ω m² in the ab plane and 421 along c, with a harmonic mean of 398.", "In this method it has few carriers, whose number rests on a slight overlap of the bands, so these figures are only rough.", "The remaining notes are on the crystal's structure and ground state.", "The crystal lies 120 meV per atom above another structure of this formula, a measured one (COD 9011471) in space group P2_1/c, whose strongest bonds, judged by their lengths, form layers."]}, "run_times": {"this_property": ["r²SCAN+rVV10 single point with band energies, 9 runs (20 atoms, 108 k-points): from 16 s (bands at 28 k-points) to 2.4 min (bands at 1,030 k-points) on 16 vCPUs (AMD EPYC), summing to 8.9 min.", "BoltzTraP2, band interpolation and Boltzmann transport, 5 runs (20 atoms, 4 bands): from 3 s (28 irreducible k-points) to 9 s (1,030 irreducible k-points) on 4 vCPUs (AMD EPYC), summing to 22 s.", "Together these used 2.4 vCPU-hours."]}}